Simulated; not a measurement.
{"formula": "EuZnGe", "space_group": "P6_3/mmc", "property": "surface energy and work function", "of": {"face": "(1 0 -1 0)", "terminations": ["2 Eu, with ZnGe at 1.23 Å beneath it as cut", "ZnGe, with ZnGe at 1.24 Å beneath it as cut"]}, "method": {"name": "r²SCAN on a slab", "program": "dft", "known_error": "In our r²SCAN tests on four faces of Fe and Ni, work functions were 0.25 to 1.0 eV too low, and Fe's mean surface energy matched measurement; other magnets' are untested."}, "notes": ["The slab was started in the crystal's magnetic order, and no other was tried at the face.", "The surface stress is rough: in our test on one face of a metal, it went from 0.8 to 1.9 N/m with the mesh and the thickness.", "The moments are sizes, for each element's outermost atoms, however deep those lie. Each is within a sphere whose radius is about 0.4 of its atom's shortest bond, so a change in that bond at the face changes the value by that alone.", "The cut breaks 16.3 Eu–Ge (3.27 Å), 16.3 Eu–Zn (3.27 Å) and 5.4 Zn–Ge (2.47 Å) bonds per nm², for the two new faces together.", "The slab's two sides differ, so its energy and stress are their means, and any pair of numbers is in the order of the terminations.", "The slab is bare and stoichiometric. A learned potential (PET-OMat) chose its cut and starting positions, from which r²SCAN relaxed it, with its middle held. A reconstruction may have been missed, and no other thickness was tried.", "The remaining notes are on the crystal's structure and ground state.", "r²SCAN puts Eu's filled 4f levels too high, which narrows the gap of a compound of divalent Eu or closes it, and its volume can be 5% too small.", "r²SCAN can choose the wrong magnetic order in a metal."], "structure": {"cell": {"a": 4.279, "c": 8.6}, "sites": [["Eu", "2a", 0, 0, 0], ["Zn", "2c", "1/3", "2/3", 0.25], ["Ge", "2d", "1/3", "2/3", 0.75]], "relaxed_in": "r²SCAN", "starting_structure": "a calculated one from the Materials Project", "slab": {"atoms": 18, "thickness_A": 11.1, "surface_cell": {"a": 4.28, "b": 8.6, "gamma": 90.0}}}, "values": {"mean_surface_energy_J_per_m2": 1.26, "work_function_eV": [2.43, 4.48], "mean_tensile_surface_stress_averaged_over_directions_N_per_m": 0.7, "outer_atoms_move_out_from_slab_middle_A": [{"Eu": -0.16}, {"Zn": -0.23, "Ge": -0.05}], "moment_within_spheres_of_topmost_atoms_μB": [{"Eu": 6.88}, {"Eu": 6.76}], "their_moment_within_spheres_in_the_crystal_μB": [{"Eu": 6.82}, {"Eu": 6.82}]}, "ground_state": {"method": "r²SCAN", "program": "dft", "energy_above_hull_meV_per_atom": 0, "magnetic_order": "ferromagnetic"}, "notes_on_the_results": {"notes": ["Relaxing forms new Zn–Ge bonds of 2.60 Å in place of severed ones.", "Another cut of this face gives 1.24 J/m²."]}, "run_times": {"this_property": ["The learned potential PET-OMat, first guess at the structure, which DFT may not use (6 atoms): 13 s on 4 vCPUs (AMD EPYC).", "The learned potential PET-OMat, screening and relaxations of candidate slabs, 3 runs (at most 96 atoms): from 20 s (1 face) to 3.3 min (13 faces) on 16 vCPUs (AMD EPYC), summing to 4.3 min.", "r²SCAN relaxation in a fixed cell, 5 runs (spin-polarised, cell with vacuum): from 15 s (12 atoms, 81 k-points, 5 steps) to 3.1 min (24 atoms, 36 k-points, 5 steps) on 16 vCPUs, summing to 6.1 min.", "r²SCAN single point (24 atoms, 65 k-points, spin-polarised, cell with vacuum): 5 s on one H100 GPU.", "r²SCAN single point, 2 runs (6 atoms, spin-polarised): 30 s (1,352 k-points) and 7.7 min (1,560 k-points) on 4 vCPUs (Intel Xeon).", "r²SCAN single point, 6 runs (spin-polarised): from 38 s (12 atoms, 169 k-points, cell with vacuum) to 3.5 min (24 atoms, 104 k-points, cell with vacuum) on 16 vCPUs, summing to 8.3 min.", "Together these used 5.6 vCPU-hours and 5 s of an H100.", "These runs were for 5 cuts of its faces together."]}}